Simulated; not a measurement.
{"subject": "A step of wet etching: the Si–O bond of Si(NH₂)₃–OSiH₃, attacked in water by HF with H₃PO₄, with 3 further water molecules", "context": "The cluster is a free molecule that stands for one site of silicon oxynitride, with no lattice to hold it. The etchant is met in hot phosphoric acid with a fluoride. Clusters and etchants are crossed systematically, so this needn't be a workable etch, and one step's rate isn't a film's etch rate.", "cluster_smiles": "N[Si:1](N)(N)[O:2][SiH3]", "etchant_smiles": "[FH:3].OP(O)(O)=O", "numbered_atoms": "1 is the centre, 2 leaves it, and 3 or an atom like it attacks. Protons on N, O, S and halogens are free to move, so the names are of the starting forms.", "total_charge": 0, "method": {"search": "A learned potential (OrbMol-v2), with a correction for the solvent that we fitted to DFT, searched at random for the complexes, intermediates and saddles, with protons passing directly or by way of the other molecules. It kept only paths on which the named etchant breaks the named bond, though a water may bind the centre too, and which leave the cluster's other bonds whole. So an attack by another of the molecules, on another bond or on a capping group may be faster. Most of that search ran on a quicker network that we taught to copy the potential, which then refined the lowest. All structures are closed shells, so no path by way of radicals, or of the solid's own electrons and holes, was searched.", "structures_and_vibrations": "B3LYP-D4 in PySCF, in a C-PCM continuum of water with SMD's radii (but at least 2 Å for metals), then converged the lowest candidates, followed each saddle downhill to both its ends by relaxations in short steps, and gave the vibrations, by differences of its forces. Its basis is def2-SVP on H to F, and def2-TZVP on heavier atoms without the main groups' f functions, with diffuse functions on N, chalcogens and halogens. Every structure, vibration and energy here is from DFT or beyond. ", "energies": "Final energies are single points by PySCF, in the def2-TZVPD basis with density fitting, in SMD's continuum of water at 25 °C, with SMD18's radii for Br and I and at least 2 Å for each metal. Elements past Kr have def2's scalar-relativistic core potentials, and there is no other relativity, no spin–orbit coupling and no counterpoise correction. The second continuum is C-PCM, with 1.2 times the van der Waals radii (1.32 Å for H, and at least 2.4 Å for metals) and no surface tensions. The values in a vacuum are on the same structures. There most ions with two or more negative charges don't bind their last electrons, which only the basis holds in. CCSD(T) is a composite estimate of its basis limit in a vacuum, with ωB97M-V's solvation energy added: Hartree–Fock in quadruple zeta, MP2's correlation extrapolated from triple and quadruple zeta (both by PySCF), and Psi4's DLPNO-CCSD(T) less its local MP2 in triple zeta, with its normal cut-offs, but for a tight one on pairs and looser ones on triples. The bases are jun-cc-pV(n+d)Z for H, B to F and Al to Cl, cc-pwCVnZ for the d block, and aug-cc-pwCVnZ less its highest diffuse shell for the heavier p block, with core potentials from Cu on. The d block's outer cores and the heavier p block's d shells are correlated, and other cores are frozen. On 14 small reactions of ours, the local approximation was 0.014 eV (0.6% of their mean size) from canonical CCSD(T) on average, and at most 0.04 eV (3%), and bound every complex a little too weakly.", "charges_and_bond_orders": "Charges, Wiberg's bond orders (both in intrinsic atomic orbitals) and frontier levels are ωB97M-V's in SMD. Atoms are numbered by their lines in that point's own structure, and angles are in degrees.", "free_energies": "A free energy adds to each method's energy the zero-point and thermal terms of a rigid rotor and harmonic oscillator, with Grimme's free-rotor entropy for soft modes, at 1 mol/L. Each state is the lowest arrangement that was found for it, with no symmetry number or entropy of conformers, so values are for one bond. Changes of conformer and of hydrogen bonds, the moves of protons away from an intermediate's centre or within the reactants' and products' complexes, and a metal's uptake of water are all taken to be fast.", "barriers_and_rates": "The barrier is the largest rise in free energy along the path, from the separate reactants, their complex, or any intermediate that is reached before that rise's top. B3LYP-D4, with estimated thermal terms, judges which minima off the path are so reached. But where such a minimum seemed deep enough to raise the barrier, and its way in lay within about 30 kJ/mol of that top, ωB97M-V at 25 °C settles it for all methods. Every method's barrier is along the path that is lowest by ωB97M-V, which needn't be its own lowest. Rates are Eyring's, with no tunnelling or recrossing. The continuum is that of pure water at 25 °C at every temperature, which is a rough stand-in for a hot or concentrated bath, and its own entropy is counted in the energy. Bringing molecules together costs a gas's entropy here, so a barrier from the separate reactants probably grows too fast with temperature, by roughly 15 kJ/mol in 100 K, and these rates give no reliable activation energy."}, "known_errors": "These calculations missed their check against measurements, in every method. On 31 measured rates of molecules in water, ωB97M-V's barriers are 13 kJ/mol (17%) off on average, which is over a hundredfold in rate. It orders 49 of 53 clearly different pairs of molecules' rates rightly, but its differences are about as far off as the measured ones are large. Against 19 etch rates of Si, Ge and their compounds, each taken as one site's barrier, it's 27 kJ/mol (30%) off, and orders only 16 of 21 clear pairs rightly, so it doesn't predict selectivities. Its 22 activation energies are 30 kJ/mol (51%) too low on average. No molecule tested an oxidation, fluoride's attack on Si, or any bond of Si or Ge but Si–O, and nothing tested HfO₂, ZrO₂, a low-k film or any III–V compound but AlN. For Si–O bonds, ωB97M-V's barriers are 13 kJ/mol (19%) too high on average for four methylsiloxanes with H₃O⁺ and OH⁻, but 30 (30%) too low against six etch rates of silica. In our own tests, three new searches in place of the one, with an earlier and less thorough way of following them up, moved 102 barriers by 4 kJ/mol (6%) on average, 13 of them by over 10, and by at most 26. Converging and vibrating the structures again in a triple-zeta basis on every atom moved 21 smaller cases' barriers by 1.2 kJ/mol (1.4%) on average, and by at most 4. The forces leave out the grid's response. Adding it, on a finer grid, moved 34 structures' free energies by 0.3 kJ/mol on average (0.4% of a typical barrier), and by at most 3.", "separate_reactants": {"about": "The zero of every level is the cluster alone at 1 mol/L, and the etchant together with its waters at 1 mol/L, each in the continuum. That leaves out the coming together of HF and H₃PO₄ from a dilute bath, whose free energy is +3 kJ/mol by ωB97M-V at 1 mol/L, from three waters round each.", "cluster": {"centre": "Si2", "centre's_charge": 1.79, "centre's_neighbours": [{"atoms": "Si2–O5", "group": "O(Si), which leaves", "length_ang": 1.659, "bond_order": 0.67, "charge": -1.03, "hydrogen_bonds_accepted": 0}, {"atoms": "Si2–N1", "group": "NH₂", "length_ang": 1.719, "bond_order": 0.79, "charge": -1.06, "hydrogen_bonds_accepted": 0, "angle_from_the_leaving_atom": 104}, {"atoms": "Si2–N3", "group": "NH₂", "length_ang": 1.704, "bond_order": 0.83, "charge": -1.06, "hydrogen_bonds_accepted": 0, "angle_from_the_leaving_atom": 118}, {"atoms": "Si2–N4", "group": "NH₂", "length_ang": 1.715, "bond_order": 0.81, "charge": -1.06, "hydrogen_bonds_accepted": 0, "angle_from_the_leaving_atom": 103}], "highest_filled_eV": -9.337, "lowest_empty_eV": 0.83}, "etchant_with_its_waters": {"molecules": "H₃PO₄ + HF + 3 H₂O", "highest_filled_eV": -11.449}}, "mechanism": "associative: the centre takes a new group, and the bond breaks afterwards", "lowest_path_found": [{"point": "the reactants' complex", "molecules": "Si₂H₁₀N₃O⁺ + H₂PO₄⁻ + HF + 3 H₂O", "free_energy_at_25_C_kJ_per_mol": {"ωB97M-V": -5.1, "PBE0-D3(BJ)": -17.2, "r²SCAN-D4": -15.3, "LC-ωPBE-D3(BJ)": -14.8, "ωB97M-V in C-PCM": 7.3}, "energy_without_thermal_terms_by_ωB97M-V_kJ_per_mol": -69.0, "centre": "Si2", "centre's_charge": 1.85, "centre's_neighbours": [{"atoms": "Si2–O5", "group": "O(Si), which leaves", "length_ang": 1.611, "bond_order": 0.77, "charge": -1.0, "hydrogen_bonds_accepted": 0}, {"atoms": "Si2–N1", "group": "NH₂", "length_ang": 1.679, "bond_order": 0.89, "charge": -1.05, "hydrogen_bonds_accepted": 0, "angle_from_the_leaving_atom": 109}, {"atoms": "Si2–N3", "group": "NH₃", "length_ang": 1.826, "bond_order": 0.55, "charge": -0.81, "hydrogen_bonds_accepted": 0, "angle_from_the_leaving_atom": 104}, {"atoms": "Si2–N4", "group": "NH₂", "length_ang": 1.714, "bond_order": 0.8, "charge": -1.02, "hydrogen_bonds_accepted": 1, "angle_from_the_leaving_atom": 113}]}, {"point": "saddle 1", "what": "Between the two ends of its descents, Si2–F7 forms and H33 moves from F7 to O15.", "unstable_mode_per_cm": "129i", "that_mode_mostly_changes": ["Si2–F7", "F7–H33"], "free_energy_at_25_C_kJ_per_mol": {"ωB97M-V": 2.5, "PBE0-D3(BJ)": -6.2, "r²SCAN-D4": -10.3, "LC-ωPBE-D3(BJ)": -5.0, "ωB97M-V in C-PCM": 18.1}, "energy_without_thermal_terms_by_ωB97M-V_kJ_per_mol": -66.9, "centre": "Si2", "centre's_charge": 1.82, "centre's_neighbours": [{"atoms": "Si2–O5", "group": "O(Si), which leaves", "length_ang": 1.642, "bond_order": 0.71, "charge": -1.02, "hydrogen_bonds_accepted": 0}, {"atoms": "Si2–N1", "group": "NH₂", "length_ang": 1.682, "bond_order": 0.89, "charge": -1.04, "hydrogen_bonds_accepted": 0, "angle_from_the_leaving_atom": 104}, {"atoms": "Si2–N3", "group": "NH₃", "length_ang": 1.839, "bond_order": 0.55, "charge": -0.79, "hydrogen_bonds_accepted": 0, "angle_from_the_leaving_atom": 100}, {"atoms": "Si2–N4", "group": "NH₂", "length_ang": 1.728, "bond_order": 0.77, "charge": -1.0, "hydrogen_bonds_accepted": 1, "angle_from_the_leaving_atom": 103}, {"atoms": "Si2–F7", "group": "F", "length_ang": 2.454, "bond_order": 0.13, "charge": -0.67, "hydrogen_bonds_accepted": 1, "angle_from_the_leaving_atom": 175}], "other_changing_bonds": [{"atoms": "F7–H33", "length_ang": 1.252, "bond_order": 0.32}, {"atoms": "O15–H33", "length_ang": 1.117, "bond_order": 0.52}], "other_imaginary_modes_counted_as_real_per_cm": ["25i"]}, {"point": "intermediate 1", "what": "an adduct", "molecules": "Si₂H₁₀N₃OF + H₃PO₄ + 3 H₂O", "free_energy_at_25_C_kJ_per_mol": {"ωB97M-V": -57.2, "PBE0-D3(BJ)": -64.0, "r²SCAN-D4": -68.3, "LC-ωPBE-D3(BJ)": -63.2, "ωB97M-V in C-PCM": -43.9}, "energy_without_thermal_terms_by_ωB97M-V_kJ_per_mol": -133.0, "centre": "Si2", "centre's_charge": 1.83, "centre's_neighbours": [{"atoms": "Si2–O5", "group": "O(Si), which leaves", "length_ang": 1.654, "bond_order": 0.7, "charge": -1.01, "hydrogen_bonds_accepted": 0}, {"atoms": "Si2–N1", "group": "NH₂", "length_ang": 1.752, "bond_order": 0.73, "charge": -0.98, "hydrogen_bonds_accepted": 1, "angle_from_the_leaving_atom": 121}, {"atoms": "Si2–N3", "group": "NH₃", "length_ang": 1.976, "bond_order": 0.43, "charge": -0.77, "hydrogen_bonds_accepted": 0, "angle_from_the_leaving_atom": 88}, {"atoms": "Si2–N4", "group": "NH₂", "length_ang": 1.759, "bond_order": 0.72, "charge": -0.97, "hydrogen_bonds_accepted": 1, "angle_from_the_leaving_atom": 120}, {"atoms": "Si2–F7", "group": "F", "length_ang": 1.735, "bond_order": 0.47, "charge": -0.6, "hydrogen_bonds_accepted": 1, "angle_from_the_leaving_atom": 93}], "imaginary_modes_counted_as_real_per_cm": ["18i"]}, {"point": "saddle 2", "what": "Between the two ends of its descents, H31 moves from O8 to N4.", "unstable_mode_per_cm": "264i", "that_mode_mostly_changes": ["N4–H31", "O8–H31"], "free_energy_at_25_C_kJ_per_mol": {"ωB97M-V": -56.9, "PBE0-D3(BJ)": -64.8, "r²SCAN-D4": -69.7, "LC-ωPBE-D3(BJ)": -63.6, "ωB97M-V in C-PCM": -42.7}, "energy_without_thermal_terms_by_ωB97M-V_kJ_per_mol": -131.7, "centre": "Si2", "centre's_charge": 1.83, "centre's_neighbours": [{"atoms": "Si2–O5", "group": "O(Si), which leaves", "length_ang": 1.652, "bond_order": 0.71, "charge": -1.01, "hydrogen_bonds_accepted": 0}, {"atoms": "Si2–N1", "group": "NH₂", "length_ang": 1.747, "bond_order": 0.75, "charge": -0.99, "hydrogen_bonds_accepted": 1, "angle_from_the_leaving_atom": 122}, {"atoms": "Si2–N3", "group": "NH₃", "length_ang": 1.975, "bond_order": 0.43, "charge": -0.77, "hydrogen_bonds_accepted": 0, "angle_from_the_leaving_atom": 88}, {"atoms": "Si2–N4", "group": "NH₂", "length_ang": 1.771, "bond_order": 0.69, "charge": -0.94, "hydrogen_bonds_accepted": 1, "angle_from_the_leaving_atom": 119}, {"atoms": "Si2–F7", "group": "F", "length_ang": 1.733, "bond_order": 0.47, "charge": -0.6, "hydrogen_bonds_accepted": 1, "angle_from_the_leaving_atom": 93}], "other_changing_bonds": [{"atoms": "N4–H31", "length_ang": 1.445, "bond_order": 0.29}, {"atoms": "O8–H31", "length_ang": 1.107, "bond_order": 0.54}], "other_imaginary_modes_counted_as_real_per_cm": ["27i"]}, {"point": "intermediate 2", "what": "an adduct", "molecules": "Si₂H₁₁N₃OF⁺ + H₂PO₄⁻ + 3 H₂O", "free_energy_at_25_C_kJ_per_mol": {"ωB97M-V": -81.9, "PBE0-D3(BJ)": -83.7, "r²SCAN-D4": -88.6, "LC-ωPBE-D3(BJ)": -88.4, "ωB97M-V in C-PCM": -66.7}, "energy_without_thermal_terms_by_ωB97M-V_kJ_per_mol": -169.8, "centre": "Si2", "centre's_charge": 1.86, "centre's_neighbours": [{"atoms": "Si2–O5", "group": "O(Si), which leaves", "length_ang": 1.633, "bond_order": 0.7, "charge": -1.02, "hydrogen_bonds_accepted": 0}, {"atoms": "Si2–N1", "group": "NH₃", "length_ang": 1.926, "bond_order": 0.48, "charge": -0.77, "hydrogen_bonds_accepted": 0, "angle_from_the_leaving_atom": 91}, {"atoms": "Si2–N3", "group": "NH₂", "length_ang": 1.727, "bond_order": 0.78, "charge": -1.0, "hydrogen_bonds_accepted": 1, "angle_from_the_leaving_atom": 122}, {"atoms": "Si2–N4", "group": "NH₃", "length_ang": 1.932, "bond_order": 0.47, "charge": -0.77, "hydrogen_bonds_accepted": 0, "angle_from_the_leaving_atom": 89}, {"atoms": "Si2–F7", "group": "F", "length_ang": 1.637, "bond_order": 0.59, "charge": -0.59, "hydrogen_bonds_accepted": 0, "angle_from_the_leaving_atom": 116}]}, {"point": "saddle 3", "what": "Between the two ends of its descents, H26 moves from O11 to N1.", "unstable_mode_per_cm": "427i", "that_mode_mostly_changes": ["O11–H26", "N1–H26"], "free_energy_at_25_C_kJ_per_mol": {"ωB97M-V": -58.0, "PBE0-D3(BJ)": -67.2, "r²SCAN-D4": -75.5, "LC-ωPBE-D3(BJ)": -68.4, "ωB97M-V in C-PCM": -37.2}, "energy_without_thermal_terms_by_ωB97M-V_kJ_per_mol": -147.5, "note": "By ωB97M-V, with the thermal terms, it lies under a neighbouring minimum, and so is no barrier from that side.", "centre": "Si2", "centre's_charge": 1.9, "centre's_neighbours": [{"atoms": "Si2–O5", "group": "O(Si), which leaves", "length_ang": 1.614, "bond_order": 0.74, "charge": -1.01, "hydrogen_bonds_accepted": 0}, {"atoms": "Si2–N1", "group": "NH₃", "length_ang": 1.803, "bond_order": 0.63, "charge": -0.86, "hydrogen_bonds_accepted": 0, "angle_from_the_leaving_atom": 121}, {"atoms": "Si2–N3", "group": "NH₃", "length_ang": 1.905, "bond_order": 0.51, "charge": -0.78, "hydrogen_bonds_accepted": 0, "angle_from_the_leaving_atom": 91}, {"atoms": "Si2–N4", "group": "NH₃", "length_ang": 1.925, "bond_order": 0.48, "charge": -0.77, "hydrogen_bonds_accepted": 0, "angle_from_the_leaving_atom": 90}, {"atoms": "Si2–F7", "group": "F", "length_ang": 1.623, "bond_order": 0.62, "charge": -0.58, "hydrogen_bonds_accepted": 0, "angle_from_the_leaving_atom": 121}], "other_changing_bonds": [{"atoms": "N1–H26", "length_ang": 1.191, "bond_order": 0.53}, {"atoms": "O11–H26", "length_ang": 1.327, "bond_order": 0.31}]}, {"point": "intermediate 3", "what": "an adduct", "molecules": "Si₂H₁₂N₃OF²⁺ + HPO₄²⁻ + 3 H₂O", "free_energy_at_25_C_kJ_per_mol": {"ωB97M-V": -52.8, "PBE0-D3(BJ)": -61.1, "r²SCAN-D4": -68.8, "LC-ωPBE-D3(BJ)": -62.8, "ωB97M-V in C-PCM": -30.0}, "energy_without_thermal_terms_by_ωB97M-V_kJ_per_mol": -147.6, "centre": "Si2", "centre's_charge": 1.9, "centre's_neighbours": [{"atoms": "Si2–O5", "group": "O(Si), which leaves", "length_ang": 1.612, "bond_order": 0.75, "charge": -1.01, "hydrogen_bonds_accepted": 0}, {"atoms": "Si2–N1", "group": "NH₃", "length_ang": 1.82, "bond_order": 0.6, "charge": -0.83, "hydrogen_bonds_accepted": 0, "angle_from_the_leaving_atom": 122}, {"atoms": "Si2–N3", "group": "NH₃", "length_ang": 1.899, "bond_order": 0.51, "charge": -0.79, "hydrogen_bonds_accepted": 0, "angle_from_the_leaving_atom": 91}, {"atoms": "Si2–N4", "group": "NH₃", "length_ang": 1.921, "bond_order": 0.49, "charge": -0.77, "hydrogen_bonds_accepted": 0, "angle_from_the_leaving_atom": 90}, {"atoms": "Si2–F7", "group": "F", "length_ang": 1.62, "bond_order": 0.63, "charge": -0.58, "hydrogen_bonds_accepted": 0, "angle_from_the_leaving_atom": 122}]}, {"point": "saddle 4", "what": "Between the two ends of its descents, Si2–O14 forms and H25 moves from O14 to O11.", "unstable_mode_per_cm": "76i", "that_mode_mostly_changes": ["Si2–O14"], "free_energy_at_25_C_kJ_per_mol": {"ωB97M-V": -39.9, "PBE0-D3(BJ)": -42.9, "r²SCAN-D4": -51.3, "LC-ωPBE-D3(BJ)": -45.3, "ωB97M-V in C-PCM": -19.8}, "energy_without_thermal_terms_by_ωB97M-V_kJ_per_mol": -135.0, "centre": "Si2", "centre's_charge": 1.87, "centre's_neighbours": [{"atoms": "Si2–O5", "group": "O(Si), which leaves", "length_ang": 1.629, "bond_order": 0.74, "charge": -1.01, "hydrogen_bonds_accepted": 0}, {"atoms": "Si2–N1", "group": "NH₃", "length_ang": 1.851, "bond_order": 0.58, "charge": -0.79, "hydrogen_bonds_accepted": 0, "angle_from_the_leaving_atom": 110}, {"atoms": "Si2–N3", "group": "NH₃", "length_ang": 1.9, "bond_order": 0.52, "charge": -0.79, "hydrogen_bonds_accepted": 0, "angle_from_the_leaving_atom": 93}, {"atoms": "Si2–N4", "group": "NH₃", "length_ang": 1.868, "bond_order": 0.56, "charge": -0.78, "hydrogen_bonds_accepted": 0, "angle_from_the_leaving_atom": 110}, {"atoms": "Si2–F7", "group": "F", "length_ang": 1.666, "bond_order": 0.55, "charge": -0.61, "hydrogen_bonds_accepted": 0, "angle_from_the_leaving_atom": 99}, {"atoms": "Si2–O14", "group": "OH₂", "length_ang": 3.093, "bond_order": 0.05, "charge": -0.84, "hydrogen_bonds_accepted": 0, "angle_from_the_leaving_atom": 172}]}, {"point": "intermediate 4", "what": "an adduct", "molecules": "Si₂H₁₃N₃O₂F⁺ + H₂PO₄⁻ + 2 H₂O", "free_energy_at_25_C_kJ_per_mol": {"ωB97M-V": -141.3, "PBE0-D3(BJ)": -138.0, "r²SCAN-D4": -148.5, "LC-ωPBE-D3(BJ)": -147.4, "ωB97M-V in C-PCM": -130.6}, "energy_without_thermal_terms_by_ωB97M-V_kJ_per_mol": -237.2, "centre": "Si2", "centre's_charge": 1.81, "centre's_neighbours": [{"atoms": "Si2–O5", "group": "O(Si), which leaves", "length_ang": 1.713, "bond_order": 0.6, "charge": -1.03, "hydrogen_bonds_accepted": 0}, {"atoms": "Si2–N1", "group": "NH₃", "length_ang": 1.937, "bond_order": 0.47, "charge": -0.76, "hydrogen_bonds_accepted": 0, "angle_from_the_leaving_atom": 91}, {"atoms": "Si2–N3", "group": "NH₃", "length_ang": 1.954, "bond_order": 0.47, "charge": -0.76, "hydrogen_bonds_accepted": 0, "angle_from_the_leaving_atom": 178}, {"atoms": "Si2–N4", "group": "NH₃", "length_ang": 1.956, "bond_order": 0.45, "charge": -0.75, "hydrogen_bonds_accepted": 0, "angle_from_the_leaving_atom": 91}, {"atoms": "Si2–F7", "group": "F", "length_ang": 1.709, "bond_order": 0.49, "charge": -0.64, "hydrogen_bonds_accepted": 0, "angle_from_the_leaving_atom": 93}, {"atoms": "Si2–O14", "group": "OH", "length_ang": 1.726, "bond_order": 0.59, "charge": -0.9, "hydrogen_bonds_accepted": 1, "angle_from_the_leaving_atom": 94}]}, {"point": "saddle 5", "what": "Between the two ends of its descents, Si2–O5 breaks, H25 moves from O12 to O5 and H31 moves from N1 to O10.", "unstable_mode_per_cm": "66i", "that_mode_mostly_changes": ["Si2–O5"], "free_energy_at_25_C_kJ_per_mol": {"ωB97M-V": -43.9, "PBE0-D3(BJ)": -42.3, "r²SCAN-D4": -51.9, "LC-ωPBE-D3(BJ)": -45.1, "ωB97M-V in C-PCM": -28.2}, "energy_without_thermal_terms_by_ωB97M-V_kJ_per_mol": -134.6, "centre": "Si2", "centre's_charge": 1.86, "centre's_neighbours": [{"atoms": "Si2–O5", "group": "OH(Si), which leaves", "length_ang": 2.921, "bond_order": 0.05, "charge": -0.92, "hydrogen_bonds_accepted": 0}, {"atoms": "Si2–N1", "group": "NH₂", "length_ang": 1.747, "bond_order": 0.75, "charge": -1.0, "hydrogen_bonds_accepted": 1, "angle_from_the_leaving_atom": 81}, {"atoms": "Si2–N3", "group": "NH₃", "length_ang": 1.932, "bond_order": 0.47, "charge": -0.76, "hydrogen_bonds_accepted": 0, "angle_from_the_leaving_atom": 73}, {"atoms": "Si2–N4", "group": "NH₃", "length_ang": 1.918, "bond_order": 0.49, "charge": -0.77, "hydrogen_bonds_accepted": 0, "angle_from_the_leaving_atom": 87}, {"atoms": "Si2–F7", "group": "F", "length_ang": 1.662, "bond_order": 0.56, "charge": -0.59, "hydrogen_bonds_accepted": 0, "angle_from_the_leaving_atom": 67}, {"atoms": "Si2–O14", "group": "OH", "length_ang": 1.657, "bond_order": 0.72, "charge": -0.92, "hydrogen_bonds_accepted": 0, "angle_from_the_leaving_atom": 168}]}, {"point": "the products' complex", "molecules": "SiH₉N₃OF⁺ + H₂PO₄⁻ + SiH₄O + 2 H₂O", "free_energy_at_25_C_kJ_per_mol": {"ωB97M-V": -85.1, "PBE0-D3(BJ)": -90.0, "r²SCAN-D4": -97.2, "LC-ωPBE-D3(BJ)": -90.3, "ωB97M-V in C-PCM": -74.4}, "energy_without_thermal_terms_by_ωB97M-V_kJ_per_mol": -172.2, "centre": "Si2", "centre's_charge": 1.86, "centre's_neighbours": [{"atoms": "Si2–O5", "group": "OH(Si), which leaves", "length_ang": 3.859, "bond_order": 0, "charge": -0.91, "hydrogen_bonds_accepted": 1}, {"atoms": "Si2–N1", "group": "NH₂", "length_ang": 1.731, "bond_order": 0.77, "charge": -1.02, "hydrogen_bonds_accepted": 1}, {"atoms": "Si2–N3", "group": "NH₃", "length_ang": 1.946, "bond_order": 0.46, "charge": -0.77, "hydrogen_bonds_accepted": 0}, {"atoms": "Si2–N4", "group": "NH₃", "length_ang": 1.933, "bond_order": 0.48, "charge": -0.77, "hydrogen_bonds_accepted": 0}, {"atoms": "Si2–F7", "group": "F", "length_ang": 1.641, "bond_order": 0.58, "charge": -0.6, "hydrogen_bonds_accepted": 0}, {"atoms": "Si2–O14", "group": "OH", "length_ang": 1.641, "bond_order": 0.77, "charge": -0.93, "hydrogen_bonds_accepted": 0}]}], "other_minima": [{"point": "intermediate 5", "what": "an adduct", "molecules": "Si₂H₁₃PN₃O₅F + 3 H₂O", "free_energy_at_25_C_kJ_per_mol": {"ωB97M-V": -154.1, "PBE0-D3(BJ)": -151.1, "r²SCAN-D4": -157.6, "LC-ωPBE-D3(BJ)": -162.9, "ωB97M-V in C-PCM": -144.2}, "energy_without_thermal_terms_by_ωB97M-V_kJ_per_mol": -251.5, "centre": "Si2", "centre's_charge": 1.8, "centre's_neighbours": [{"atoms": "Si2–O5", "group": "O(Si), which leaves", "length_ang": 1.734, "bond_order": 0.57, "charge": -1.01, "hydrogen_bonds_accepted": 1}, {"atoms": "Si2–N1", "group": "NH₃", "length_ang": 1.942, "bond_order": 0.48, "charge": -0.75, "hydrogen_bonds_accepted": 0, "angle_from_the_leaving_atom": 90}, {"atoms": "Si2–N3", "group": "NH₃", "length_ang": 1.935, "bond_order": 0.49, "charge": -0.77, "hydrogen_bonds_accepted": 0, "angle_from_the_leaving_atom": 177}, {"atoms": "Si2–N4", "group": "NH₃", "length_ang": 1.923, "bond_order": 0.48, "charge": -0.76, "hydrogen_bonds_accepted": 0, "angle_from_the_leaving_atom": 92}, {"atoms": "Si2–F7", "group": "F", "length_ang": 1.699, "bond_order": 0.5, "charge": -0.63, "hydrogen_bonds_accepted": 0, "angle_from_the_leaving_atom": 93}, {"atoms": "Si2–O12", "group": "O(P)", "length_ang": 1.737, "bond_order": 0.56, "charge": -1.01, "hydrogen_bonds_accepted": 0, "angle_from_the_leaving_atom": 92}]}], "ways_into_side_wells": [{"from": "intermediate 3", "to": "an adduct", "point": "saddle 6", "what": "Between the two ends of its descents, Si2–O12 forms.", "unstable_mode_per_cm": "67i", "that_mode_mostly_changes": ["Si2–O12"], "free_energy_at_25_C_kJ_per_mol": {"ωB97M-V": -30.4, "PBE0-D3(BJ)": -37.0, "r²SCAN-D4": -44.9, "LC-ωPBE-D3(BJ)": -38.5, "ωB97M-V in C-PCM": -6.1}, "energy_without_thermal_terms_by_ωB97M-V_kJ_per_mol": -132.5, "centre": "Si2", "centre's_charge": 1.88, "centre's_neighbours": [{"atoms": "Si2–O5", "group": "O(Si), which leaves", "length_ang": 1.63, "bond_order": 0.74, "charge": -1.01, "hydrogen_bonds_accepted": 0}, {"atoms": "Si2–N1", "group": "NH₃", "length_ang": 1.874, "bond_order": 0.56, "charge": -0.8, "hydrogen_bonds_accepted": 0, "angle_from_the_leaving_atom": 149}, {"atoms": "Si2–N3", "group": "NH₃", "length_ang": 1.896, "bond_order": 0.53, "charge": -0.78, "hydrogen_bonds_accepted": 0, "angle_from_the_leaving_atom": 91}, {"atoms": "Si2–N4", "group": "NH₃", "length_ang": 1.905, "bond_order": 0.51, "charge": -0.78, "hydrogen_bonds_accepted": 0, "angle_from_the_leaving_atom": 90}, {"atoms": "Si2–F7", "group": "F", "length_ang": 1.618, "bond_order": 0.62, "charge": -0.59, "hydrogen_bonds_accepted": 0, "angle_from_the_leaving_atom": 109}, {"atoms": "Si2–O12", "group": "OH(P)", "length_ang": 3.069, "bond_order": 0.04, "charge": -0.88, "hydrogen_bonds_accepted": 0, "angle_from_the_leaving_atom": 68}]}, {"from": "intermediate 2", "to": "an adduct", "point": "saddle 7", "what": "Between the two ends of its descents, Si2–O12 forms and H27 moves from O10 to N3.", "unstable_mode_per_cm": "45i", "that_mode_mostly_changes": ["Si2–O12"], "free_energy_at_25_C_kJ_per_mol": {"ωB97M-V": -38.3, "PBE0-D3(BJ)": -38.5, "r²SCAN-D4": -47.8, "LC-ωPBE-D3(BJ)": -41.8, "ωB97M-V in C-PCM": -23.5}, "energy_without_thermal_terms_by_ωB97M-V_kJ_per_mol": -130.0, "centre": "Si2", "centre's_charge": 1.83, "centre's_neighbours": [{"atoms": "Si2–O5", "group": "O(Si), which leaves", "length_ang": 1.681, "bond_order": 0.66, "charge": -1.02, "hydrogen_bonds_accepted": 0}, {"atoms": "Si2–N1", "group": "NH₃", "length_ang": 1.943, "bond_order": 0.48, "charge": -0.77, "hydrogen_bonds_accepted": 0, "angle_from_the_leaving_atom": 170}, {"atoms": "Si2–N3", "group": "NH₂", "length_ang": 1.748, "bond_order": 0.76, "charge": -0.99, "hydrogen_bonds_accepted": 1, "angle_from_the_leaving_atom": 93}, {"atoms": "Si2–N4", "group": "NH₃", "length_ang": 1.873, "bond_order": 0.52, "charge": -0.78, "hydrogen_bonds_accepted": 0, "angle_from_the_leaving_atom": 97}, {"atoms": "Si2–F7", "group": "F", "length_ang": 1.667, "bond_order": 0.56, "charge": -0.6, "hydrogen_bonds_accepted": 0, "angle_from_the_leaving_atom": 92}, {"atoms": "Si2–O12", "group": "OH(P)", "length_ang": 2.829, "bond_order": 0.07, "charge": -0.87, "hydrogen_bonds_accepted": 0, "angle_from_the_leaving_atom": 84}]}, {"from": "intermediate 2", "to": "intermediate 5", "point": "saddle 8", "what": "Between the two ends of its descents, Si2–O12 forms, H27 moves from O10 to N3 and H34 moves from O12 to O15.", "unstable_mode_per_cm": "49i", "that_mode_mostly_changes": ["Si2–O12"], "free_energy_at_25_C_kJ_per_mol": {"ωB97M-V": -38.2, "PBE0-D3(BJ)": -38.0, "r²SCAN-D4": -47.3, "LC-ωPBE-D3(BJ)": -41.4, "ωB97M-V in C-PCM": -24.6}, "energy_without_thermal_terms_by_ωB97M-V_kJ_per_mol": -130.0, "centre": "Si2", "centre's_charge": 1.84, "centre's_neighbours": [{"atoms": "Si2–O5", "group": "O(Si), which leaves", "length_ang": 1.678, "bond_order": 0.66, "charge": -1.02, "hydrogen_bonds_accepted": 0}, {"atoms": "Si2–N1", "group": "NH₃", "length_ang": 1.95, "bond_order": 0.48, "charge": -0.77, "hydrogen_bonds_accepted": 0, "angle_from_the_leaving_atom": 171}, {"atoms": "Si2–N3", "group": "NH₂", "length_ang": 1.75, "bond_order": 0.75, "charge": -1.0, "hydrogen_bonds_accepted": 1, "angle_from_the_leaving_atom": 94}, {"atoms": "Si2–N4", "group": "NH₃", "length_ang": 1.869, "bond_order": 0.52, "charge": -0.77, "hydrogen_bonds_accepted": 0, "angle_from_the_leaving_atom": 96}, {"atoms": "Si2–F7", "group": "F", "length_ang": 1.659, "bond_order": 0.57, "charge": -0.6, "hydrogen_bonds_accepted": 0, "angle_from_the_leaving_atom": 92}, {"atoms": "Si2–O12", "group": "OH(P)", "length_ang": 2.86, "bond_order": 0.06, "charge": -0.87, "hydrogen_bonds_accepted": 0, "angle_from_the_leaving_atom": 83}]}], "net_reaction": {"about": "That bond's reaction with the neutral reagent, between separate molecules in the continuum with no explicit water, each at 1 mol/L but for water, which is pure. Against eight measured equilibria, ωB97M-V's net reactions are 28 kJ/mol (109%) too favourable for the four in which HF replaces a borate's OH, and 6 (47%) off on average for the rest. Against the NBS tables (Wagman et al., J. Phys. Chem. Ref. Data 11, Suppl. 2, 1982), ωB97M-V in SMD hydrates a lone HF 14 kJ/mol (43%) too weakly, and a water 4 kJ/mol (16%) too strongly, which by itself makes the side with HF too high.", "smiles": "F + N[Si](N)(N)O[SiH3] >> N[Si](N)(N)F + O[SiH3]", "free_energy_at_25_C_kJ_per_mol": {"ωB97M-V": -39.3, "PBE0-D3(BJ)": -36.9, "r²SCAN-D4": -40.5, "LC-ωPBE-D3(BJ)": -37.2, "CCSD(T)": -36.2, "ωB97M-V in C-PCM": -35.8}, "energy_without_thermal_terms_by_ωB97M-V_kJ_per_mol": -28.2}, "other_saddles_or_held_points": {"about": "These are the structures' own B3LYP-D4 energies, with no thermal terms, above the reactants' complex. None is on the paths above.", "list": [{"between": ["intermediate 5", "an adduct"], "is_a_saddle": true, "energy_kJ_per_mol": -91.8, "changing_bonds_ang": ["O–H 1.21", "O–H 1.22", "O–H 1.60"]}, {"between": ["intermediate 4", "an adduct"], "is_a_saddle": true, "energy_kJ_per_mol": -57.5, "changing_bonds_ang": ["O–H 1.24", "O–H 1.17"]}, {"between": ["the products' complex", "an adduct"], "is_a_saddle": true, "energy_kJ_per_mol": -41.5, "changing_bonds_ang": ["Si–O 3.08"]}, {"between": ["the products' complex", "an adduct"], "is_a_saddle": true, "energy_kJ_per_mol": -18.3, "changing_bonds_ang": ["Si–O 2.78"]}, {"between": ["intermediate 4", "an adduct"], "is_a_saddle": true, "energy_kJ_per_mol": -14.8, "changing_bonds_ang": ["N–H 1.60", "O–H 1.04", "O–H 2.27"]}]}, "starts_in_the_search": 8820, "doubts": ["Some of these results are doubtful; see the notes after them."], "series": ["Si–OSiH₃, with OH or NH₂ on the centre, in which what changes is the number of NH₂ groups on the centre", "Si(NH₂)₃ bound to SiH₃ through a bridge, in which what changes is the bridge", "Si(NH₂)₃–OSiH₃ with each etchant"], "structures_ang": {"the separate cluster": ["N 0.515 0.556 1.552", "Si 0.456 -0.465 0.170", "N 1.905 -0.155 -0.669", "N 0.337 -2.172 0.287", "O -0.969 -0.055 -0.574", "Si -1.861 1.277 -0.934", "H 1.341 0.540 2.148", "H -0.322 0.682 2.118", "H 2.292 0.783 -0.733", "H 2.198 -0.735 -1.451", "H 1.093 -2.695 0.724", "H -0.562 -2.594 0.513", "H -2.486 1.834 0.292", "H -1.013 2.325 -1.558", "H -2.925 0.875 -1.884"], "the reactants' complex": ["N 0.301 -3.694 0.645", "Si -0.135 -2.134 0.204", "N 1.255 -1.203 -0.526", "N -0.598 -1.093 1.484", "O -1.231 -2.198 -0.975", "Si -2.397 -1.627 -1.992", "F 3.086 -1.041 1.600", "O 0.834 1.536 -0.393", "P -0.488 2.199 -0.051", "O -1.016 3.058 -1.277", "O -1.610 1.061 0.076", "O -0.494 3.083 1.163", "O 0.589 1.985 3.383", "O -0.583 2.001 -3.670", "O 2.527 1.260 1.655", "H 0.829 -3.885 1.494", "H 0.357 -4.458 -0.025", "H 1.519 -1.548 -1.457", "H 2.095 -1.269 0.082", "H 0.148 -0.652 2.027", "H -1.305 -1.446 2.132", "H -1.827 -0.566 -2.851", "H -3.532 -1.096 -1.206", "H -2.846 -2.760 -2.831", "H 1.948 1.409 0.852", "H 1.049 -0.171 -0.608", "H -0.871 2.644 -2.178", "H -1.316 0.298 0.661", "H 0.806 2.687 4.015", "H 0.131 2.440 2.626", "H -0.952 2.544 -4.385", "H -1.036 1.146 -3.751", "H 2.839 0.004 1.663", "H 1.923 1.484 2.414"], "saddle 1": ["N 0.791 -3.541 0.512", "Si 0.093 -2.050 0.165", "N 1.215 -1.005 -0.851", "N -0.724 -1.014 1.282", "O -1.069 -2.400 -0.941", "Si -2.364 -1.899 -1.819", "F 1.925 -1.411 1.667", "O 1.055 1.711 -0.266", "P -0.275 2.406 -0.009", "O -0.698 3.268 -1.274", "O -1.416 1.293 0.054", "O -0.320 3.305 1.193", "O 0.646 2.145 3.438", "O -0.557 1.833 -3.508", "O 2.327 0.915 1.841", "H 1.497 -3.662 1.230", "H 0.352 -4.406 0.209", "H 1.081 -1.176 -1.855", "H 2.198 -1.207 -0.636", "H -0.213 -0.787 2.134", "H -1.656 -1.348 1.539", "H -1.944 -0.845 -2.777", "H -3.413 -1.356 -0.924", "H -2.892 -3.063 -2.566", "H 1.899 1.280 0.993", "H 1.091 0.029 -0.693", "H -0.666 2.756 -2.135", "H -1.142 0.446 0.548", "H 1.032 2.820 4.017", "H 0.249 2.643 2.673", "H -1.035 2.212 -4.263", "H -0.981 0.973 -3.353", "H 2.147 -0.186 1.802", "H 1.763 1.322 2.573"], "intermediate 1": ["N -0.885 2.093 0.268", "Si -0.587 0.998 -1.067", "N -2.541 0.802 -1.293", "N -0.498 -0.725 -0.724", "O -0.514 1.545 -2.626", "Si 0.672 2.027 -3.665", "F 1.124 1.155 -0.826", "O -1.171 -1.419 1.699", "P -0.911 -0.521 2.962", "O -1.609 -1.027 4.165", "O -1.362 0.940 2.604", "O 0.648 -0.500 3.219", "O 2.401 -2.596 0.044", "O 0.302 -3.884 1.376", "O 2.318 -0.083 1.237", "H -1.727 2.669 0.227", "H -0.097 2.702 0.496", "H -3.015 0.437 -0.460", "H -2.989 1.696 -1.519", "H -1.148 -1.327 -1.232", "H 1.253 -0.303 2.437", "H 1.379 3.222 -3.145", "H 0.012 2.370 -4.947", "H 1.651 0.937 -3.895", "H 0.435 -1.129 -0.822", "H -0.269 -3.120 1.580", "H -2.773 0.169 -2.065", "H -1.134 1.336 1.671", "H 3.275 -3.003 0.137", "H 2.476 -1.719 0.487", "H -0.877 -1.078 0.738", "H 1.070 -3.479 0.913", "H 3.137 0.353 1.518", "H 1.955 0.464 0.506"], "saddle 2": ["N -0.888 2.105 0.280", "Si -0.580 1.009 -1.046", "N -2.530 0.792 -1.272", "N -0.479 -0.722 -0.688", "O -0.505 1.520 -2.615", "Si 0.679 1.963 -3.675", "F 1.127 1.173 -0.801", "O -1.168 -1.393 1.672", "P -0.922 -0.541 2.956", "O -1.632 -1.058 4.149", "O -1.358 0.940 2.638", "O 0.637 -0.529 3.239", "O 2.369 -2.534 -0.005", "O 0.280 -3.851 1.315", "O 2.321 -0.065 1.267", "H -1.737 2.670 0.245", "H -0.106 2.716 0.518", "H -3.003 0.433 -0.435", "H -2.984 1.680 -1.509", "H -1.110 -1.323 -1.223", "H 1.245 -0.316 2.467", "H 1.397 3.167 -3.193", "H 0.014 2.270 -4.963", "H 1.647 0.858 -3.874", "H 0.461 -1.111 -0.789", "H -0.290 -3.088 1.532", "H -2.757 0.148 -2.038", "H -1.138 1.334 1.711", "H 3.242 -2.950 0.042", "H 2.465 -1.676 0.468", "H -0.848 -1.044 0.672", "H 1.045 -3.438 0.854", "H 3.142 0.361 1.557", "H 1.963 0.495 0.543"], "intermediate 2": ["N 0.855 -1.702 1.364", "Si 0.699 -1.713 -0.555", "N 1.460 -0.165 -0.646", "N 0.543 -1.780 -2.479", "O -0.923 -1.865 -0.437", "Si -2.438 -2.355 -0.080", "F 1.547 -3.112 -0.600", "O -0.499 0.751 1.941", "P -1.373 1.558 1.003", "O -0.691 1.520 -0.458", "O -1.310 3.109 1.394", "O -2.817 1.192 0.897", "O 2.094 1.506 2.042", "O 1.191 4.032 1.535", "O -1.451 0.339 -2.908", "H -1.343 0.994 -3.613", "H 1.818 -1.626 1.708", "H 1.890 0.135 -1.520", "H 0.136 0.946 -0.505", "H 1.429 -1.686 -2.985", "H 0.126 -2.665 -2.784", "H -2.697 -2.201 1.372", "H -3.408 -1.547 -0.852", "H -2.588 -3.785 -0.448", "H 1.516 4.322 0.669", "H 0.324 -0.888 1.733", "H 2.008 0.185 0.141", "H -0.380 3.483 1.436", "H 1.149 1.201 2.077", "H 2.441 1.375 2.936", "H -0.093 -1.027 -2.804", "H 0.462 -2.547 1.790", "H -1.329 0.842 -2.075", "H 1.654 3.173 1.713"], "saddle 3": ["N 0.011 1.826 1.465", "Si 1.351 1.855 0.260", "N 0.270 2.937 -0.876", "N 2.399 0.753 1.439", "O 1.471 0.726 -0.887", "Si 1.843 -0.212 -2.181", "F 2.452 3.040 0.391", "O -3.449 -0.683 -0.622", "P -2.071 -0.045 -0.642", "O -2.008 1.364 -1.196", "O -1.429 -0.121 0.780", "O -1.119 -0.923 -1.612", "O -0.670 -3.355 -0.496", "O 0.658 -1.695 1.445", "O -3.341 -3.234 0.217", "H 0.289 1.649 2.436", "H -0.581 2.663 1.481", "H 0.736 3.124 -1.770", "H -0.159 -1.170 1.233", "H 3.322 0.558 1.034", "H 2.571 1.148 2.371", "H 1.021 0.167 -3.350", "H 1.668 -1.639 -1.843", "H 3.271 0.032 -2.506", "H -3.537 -3.241 1.166", "H -0.709 0.927 1.161", "H -0.619 2.414 -1.091", "H 1.934 -0.167 1.567", "H -1.590 -3.421 -0.141", "H -0.137 -2.986 0.238", "H -3.434 -2.279 -0.062", "H 0.522 -2.021 2.347", "H 0.012 3.851 -0.488", "H -0.947 -1.841 -1.270"], "intermediate 3": ["N -0.076 1.793 1.590", "Si 1.302 1.889 0.405", "N 0.213 2.969 -0.716", "N 2.335 0.771 1.577", "O 1.498 0.813 -0.779", "Si 1.945 -0.094 -2.074", "F 2.344 3.108 0.638", "O -3.408 -0.734 -0.754", "P -2.042 -0.070 -0.677", "O -1.996 1.365 -1.175", "O -1.454 -0.199 0.754", "O -1.036 -0.878 -1.659", "O -0.544 -3.336 -0.594", "O 0.652 -1.693 1.443", "O -3.235 -3.279 0.088", "H 0.189 1.593 2.561", "H -0.675 2.625 1.622", "H 0.695 3.205 -1.590", "H -0.174 -1.185 1.210", "H 3.274 0.612 1.193", "H 2.471 1.135 2.527", "H 1.169 0.295 -3.270", "H 1.781 -1.529 -1.769", "H 3.382 0.184 -2.327", "H -3.364 -2.342 -0.236", "H -0.737 0.941 1.259", "H -0.654 2.422 -0.974", "H 1.887 -0.163 1.656", "H -1.476 -3.434 -0.284", "H -0.056 -2.966 0.172", "H -3.771 -3.829 -0.502", "H 0.488 -2.050 2.328", "H -0.088 3.859 -0.303", "H -0.840 -1.799 -1.341"], "saddle 4": ["N -1.593 -0.455 0.208", "Si -0.698 1.141 0.491", "N 0.416 0.673 -0.975", "N 0.842 1.792 1.324", "O -1.423 2.346 -0.332", "Si -2.592 3.501 -0.148", "F -1.498 1.300 1.944", "O 2.045 -1.628 -0.733", "P 1.047 -2.785 -0.732", "O 1.983 -4.086 -0.407", "O 0.025 -2.667 0.407", "O 0.377 -3.007 -2.079", "O 2.926 -0.127 1.265", "O 0.488 -0.966 2.420", "O -1.288 -0.962 -2.650", "H -2.396 -0.559 0.837", "H 2.684 -0.751 0.521", "H -0.155 0.359 -1.781", "H 1.093 -0.113 -0.816", "H 1.668 1.145 1.290", "H 1.148 2.667 0.878", "H -3.889 2.860 0.174", "H -2.212 4.435 0.938", "H -2.691 4.229 -1.431", "H 0.399 -1.699 1.758", "H 0.967 1.475 -1.301", "H 0.677 2.011 2.313", "H 1.439 -0.766 2.409", "H 3.866 0.080 1.161", "H -1.505 -0.926 -3.592", "H 1.477 -4.915 -0.393", "H -0.992 -1.325 0.321", "H -0.695 -1.756 -2.526", "H -1.939 -0.521 -0.764"], "intermediate 4": ["N -0.907 1.037 0.192", "Si 0.665 0.646 -0.869", "N 1.808 0.940 0.688", "N 2.303 0.396 -1.909", "O -0.288 0.403 -2.271", "Si -0.853 1.336 -3.483", "F 0.809 2.327 -1.141", "O 0.420 -1.969 1.954", "P -1.025 -1.726 2.579", "O -1.376 -3.148 3.257", "O -0.947 -0.757 3.723", "O -2.000 -1.414 1.470", "O 0.096 1.615 2.944", "O 0.671 -1.025 -0.436", "O -1.607 -2.515 -0.980", "H -0.720 1.572 1.049", "H -0.277 0.773 3.317", "H 2.370 0.114 0.915", "H 2.462 1.714 0.537", "H 2.117 -0.242 -2.688", "H 2.648 1.270 -2.319", "H -1.767 2.398 -2.981", "H -1.612 0.470 -4.420", "H 0.250 1.989 -4.238", "H 0.542 -1.584 1.019", "H 1.284 1.175 1.552", "H 3.084 -0.015 -1.388", "H -0.049 -1.541 -0.861", "H 0.436 2.119 3.698", "H -2.235 -2.104 -1.592", "H -1.490 -3.868 2.613", "H -1.579 1.586 -0.350", "H -1.840 -2.150 -0.087", "H -1.395 0.180 0.505"], "saddle 5": ["N 0.123 1.110 1.220", "Si -0.706 1.869 -0.117", "N 0.948 2.744 -0.595", "N -2.093 0.547 -0.034", "O 0.863 -0.079 -1.625", "Si 0.308 -0.367 -3.153", "F -1.015 1.904 -1.750", "O 3.671 -2.500 1.018", "P 2.302 -1.908 1.032", "O 2.438 -0.320 1.162", "O 1.581 -2.391 2.379", "O 1.392 -2.201 -0.152", "O -1.266 -2.208 0.007", "O -1.539 3.173 0.475", "O -0.950 -1.547 2.620", "H 0.614 1.772 1.824", "H -1.665 -3.010 -0.361", "H 1.467 3.132 0.200", "H 0.809 3.508 -1.264", "H -2.561 0.557 0.878", "H -1.768 -0.432 -0.173", "H -1.145 -0.672 -3.176", "H 0.574 0.832 -3.979", "H 1.027 -1.530 -3.739", "H 1.092 -0.879 -1.070", "H 1.560 2.055 -1.049", "H -2.818 0.719 -0.737", "H -2.007 3.737 -0.159", "H -0.279 -2.309 -0.084", "H -1.475 -2.038 3.270", "H 1.560 0.178 1.080", "H -0.420 0.486 1.820", "H -1.258 -1.857 1.734", "H 0.638 -2.074 2.497"], "the products' complex": ["N -0.870 -0.505 -2.067", "Si 0.786 -0.757 -2.502", "N 0.698 0.647 -3.847", "N 0.901 -2.248 -1.277", "O 2.744 -0.310 0.793", "Si 3.377 0.974 1.627", "F 1.201 -1.785 -3.712", "O 0.378 -1.228 1.362", "P -0.727 -0.226 1.618", "O -2.079 -1.071 1.582", "O -0.619 0.606 2.863", "O -0.830 0.802 0.395", "O -4.231 0.348 2.173", "O 2.017 0.069 -1.799", "O -2.720 2.131 3.562", "H 1.848 -0.667 1.089", "H -3.799 1.069 2.701", "H 0.432 1.555 -3.451", "H 1.610 0.786 -4.294", "H 0.279 -3.019 -1.540", "H 0.657 -1.975 -0.303", "H 4.669 1.301 0.982", "H 2.475 2.152 1.562", "H 3.600 0.623 3.052", "H -0.856 0.365 -0.508", "H 0.032 0.444 -4.601", "H 1.846 -2.644 -1.247", "H 2.326 -0.139 -0.883", "H -4.616 0.791 1.401", "H -1.904 1.599 3.359", "H -2.912 -0.538 1.775", "H -1.467 0.072 -2.659", "H -2.830 2.076 4.523", "H -1.415 -1.298 -1.728"], "intermediate 5": ["N -0.063 2.130 0.934", "Si -0.877 0.521 0.211", "N -0.380 1.136 -1.554", "N -1.746 -1.010 -0.563", "O -1.251 -0.005 1.821", "Si -2.582 0.141 2.773", "F -2.327 1.393 0.065", "O 2.535 0.820 1.265", "P 1.856 -0.526 1.133", "O 2.715 -1.666 0.667", "O 1.195 -0.934 2.548", "O 0.610 -0.376 0.184", "O 2.433 2.090 -1.199", "O -0.027 -1.490 -2.843", "O 2.203 -2.660 -1.792", "H 2.089 -3.616 -1.680", "H -0.084 2.937 0.304", "H -1.031 1.820 -1.950", "H 0.564 1.563 -1.540", "H -1.270 -1.352 -1.416", "H -2.725 -0.831 -0.806", "H -2.310 -0.599 4.029", "H -3.780 -0.442 2.117", "H -2.859 1.562 3.105", "H -0.232 -1.927 -3.682", "H -0.545 2.424 1.788", "H -0.305 0.353 -2.222", "H 2.591 1.628 -0.340", "H 0.246 -0.651 2.555", "H 3.010 1.639 -1.834", "H -1.744 -1.790 0.101", "H 0.926 1.968 1.188", "H 2.382 -2.312 -0.877", "H 0.783 -1.940 -2.490"], "saddle 6": ["N 0.105 2.057 1.417", "Si 1.319 1.750 0.023", "N 0.100 2.693 -1.082", "N 2.173 0.541 1.222", "O 1.806 0.833 -1.234", "Si 1.633 -0.207 -2.495", "F 2.365 2.966 0.228", "O -3.205 -0.959 -0.374", "P -2.135 0.078 -0.083", "O -2.320 1.412 -0.792", "O -1.875 0.256 1.428", "O -0.708 -0.445 -0.682", "O -0.121 -2.982 0.180", "O 0.250 -1.253 2.335", "O -2.763 -3.503 0.241", "H -0.700 1.336 1.477", "H 0.556 2.046 2.339", "H 0.421 2.747 -2.053", "H 0.255 -2.000 1.703", "H 2.945 0.051 0.759", "H 2.573 1.003 2.048", "H 0.477 0.169 -3.339", "H 1.508 -1.601 -2.021", "H 2.873 -0.086 -3.301", "H -2.977 -2.553 -0.001", "H -0.354 2.972 1.351", "H -0.855 2.225 -1.083", "H 1.518 -0.193 1.594", "H 0.392 -3.535 -0.427", "H -1.052 -3.331 0.167", "H -3.126 -4.039 -0.479", "H -0.571 -0.759 2.088", "H -0.059 3.661 -0.779", "H -0.449 -1.349 -0.373"], "saddle 7": ["N 1.189 -0.781 -1.639", "Si 1.258 0.939 -0.736", "N 0.213 1.561 -1.992", "N 3.024 1.251 -1.278", "O 1.092 2.321 0.206", "Si 1.215 2.710 1.796", "F 1.559 0.000 0.608", "O -1.512 -1.654 -1.255", "P -2.214 -0.481 -0.600", "O -2.362 0.723 -1.632", "O -3.553 -0.760 0.017", "O -1.196 0.179 0.451", "O -3.488 -1.813 2.529", "O -0.255 -3.418 0.404", "O -0.728 -1.543 2.392", "H 1.845 -1.460 -1.240", "H 0.235 -1.192 -1.538", "H 0.346 1.228 -2.947", "H 0.666 -3.452 0.104", "H 3.269 0.857 -2.195", "H 3.208 2.261 -1.338", "H 2.568 2.393 2.323", "H 0.203 1.997 2.612", "H 0.987 4.171 1.915", "H -0.476 -2.293 1.803", "H 1.376 -0.740 -2.646", "H -1.444 1.100 -1.839", "H 3.707 0.874 -0.608", "H -3.922 -1.189 3.130", "H -3.579 -1.412 1.627", "H -1.682 -1.697 2.590", "H -0.712 -2.818 -0.240", "H 0.117 2.576 -1.999", "H -0.953 -0.434 1.215"], "saddle 8": ["N 1.474 -0.748 -1.610", "Si 1.466 0.935 -0.623", "N 0.472 1.587 -1.907", "N 3.251 1.286 -1.049", "O 1.254 2.276 0.363", "Si 0.371 2.826 1.624", "F 1.675 -0.066 0.683", "O -1.240 -1.619 -1.307", "P -2.006 -0.476 -0.670", "O -2.117 0.749 -1.682", "O -3.375 -0.797 -0.145", "O -1.071 0.180 0.459", "O -3.458 -1.873 2.352", "O -0.014 -3.365 0.381", "O -0.697 -1.585 2.387", "H 2.120 -1.436 -1.213", "H 0.520 -1.169 -1.560", "H 0.637 1.280 -2.866", "H -0.496 -2.793 -0.270", "H 3.498 1.076 -2.024", "H 3.470 2.279 -0.899", "H 0.251 1.816 2.704", "H -0.987 3.235 1.190", "H 1.068 4.019 2.167", "H -0.410 -2.322 1.797", "H 1.701 -0.661 -2.606", "H -1.191 1.130 -1.842", "H 3.907 0.754 -0.460", "H -3.929 -1.255 2.930", "H -3.494 -1.463 1.449", "H -1.661 -1.744 2.524", "H -0.500 -4.203 0.393", "H 0.369 2.601 -1.891", "H -0.860 -0.450 1.219"]}, "notes_on_the_results": {"doubts": ["By ωB97M-V, the way into intermediate 5 is within 4 kJ/mol of the highest top still to be crossed, so it's uncertain whether that minimum is reached. With it the barrier is 114 kJ/mol."]}, "run_times": ["search by a learned potential (OrbMol-v2) plus a model of solvation (34 atoms): 1,087 s on 32 vCPUs (AMD EPYC).", "convergence of saddles, with the descents to their ends, by B3LYP-D4 in C-PCM water, in PySCF, 12 runs (34 atoms): 577 to 2,538 s each on 16 vCPUs (AMD EPYC, Intel Xeon).", "relaxation of the lowest candidates by B3LYP-D4 in C-PCM water, in PySCF, 9 runs (34 atoms): 68 to 999 s each on 16 vCPUs (AMD EPYC, Intel Xeon).", "vibrations by B3LYP-D4 in C-PCM water, in PySCF, 16 runs (34 atoms): 1,014 to 1,859 s each on 32 vCPUs (AMD EPYC, Intel Xeon).", "def2-TZVPD single points in PySCF, in four functionals in SMD water, and in ωB97M-V also in C-PCM and a vacuum, 18 runs (34 atoms): 935 to 1,838 s each on 8 vCPUs (AMD EPYC, Intel Xeon).", "search by a learned potential (OrbMol-v2) plus a model of solvation, 4 runs (11 to 19 atoms): 122 to 689 s each on 16 vCPUs (AMD EPYC, Intel Xeon).", "relaxation of the lowest candidates by B3LYP-D4 in C-PCM water, in PySCF, 4 runs (2 to 15 atoms): 12 to 290 s each on 4 vCPUs (AMD EPYC, Intel Xeon).", "vibrations by B3LYP-D4 in C-PCM water, in PySCF, 3 runs (15 to 19 atoms): 116 to 307 s each on 16 vCPUs (AMD EPYC, Intel Xeon).", "relaxation of the lowest candidates by B3LYP-D4 in C-PCM water, in PySCF, 2 runs (19 atoms): 194 to 320 s each on 8 vCPUs (AMD EPYC, Intel Xeon).", "def2-TZVPD single points in PySCF, in four functionals in SMD water, and in ωB97M-V also in C-PCM and a vacuum, 6 runs (2 to 19 atoms): 11 to 429 s each on 4 vCPUs (AMD EPYC).", "search by a learned potential (OrbMol-v2) plus a model of solvation, 2 runs (2 to 6 atoms): 11 to 18 s each on 4 vCPUs (AMD EPYC).", "vibrations by B3LYP-D4 in C-PCM water, in PySCF, 3 runs (2 to 11 atoms): 7 to 154 s each on 4 vCPUs (AMD EPYC)."]}